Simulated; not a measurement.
{"formula": "Al4Sb3As", "space_group": "P-43m", "property": "point defect", "of": {"defect": "As on Sb's site"}, "method": {"name": "HSE06 supercell at one k-point, with the atoms relaxed from where r²SCAN+rVV10 left them after a search in PBEsol, and corrected for its size, with r²SCAN+rVV10's changes of energy in a larger supercell of 96 atoms", "program": "VASP 6.6.1, with our DFT code for the band gap and the permittivities, and pydefect 0.10.1 for the correction", "known_error": "This sort of defect wasn't checked systematically, but donors' levels deeper than 0.1 eV were 0.3 eV from measured ones on average, and anion vacancies' 0.5 eV; those tests had no larger supercell and no relaxation in the hybrid."}, "notes": ["Charges from +2 to −2 were calculated, in a supercell of 48 atoms whose images lie 10.5 Å apart. There, at one mean-value k-point, away from Γ, VASP relaxed 15 defect structures with PBEsol, and then, with r²SCAN+rVV10, the best at each charge that the defect held. A relaxation stops, often at its first step in the second functional, once it is predicted to gain under 4 meV more in the first or 8 meV in the second, and that gain is counted. One that runs out of steps may have up to 50 meV left. The size correction (after Kumagai and Oba) uses a static permittivity of 11.3.", "An electron that might trap itself beside it wasn't sought. Only the nearest neighbours are listed, so longer bonds may be left out.", "The remaining notes are on the crystal's structure and ground state.", "Without spin–orbit coupling, a narrow gap in r²SCAN+rVV10 of a compound of Sb, Te, Hg or Tl can be too wide as well as too narrow.", "With spin–orbit coupling a gap in r²SCAN+rVV10 is usually too narrow, so it needn't be nearer the real one than the gap without."], "values": {"host_band_gap_eV": 1.44, "stable_charges": [0], "transition_levels": []}, "structure": {"cell": {"a": 6.035}, "sites": [["Al", "4e", 0.2402, 0.2402, 0.2402], ["Sb", "3c", 0, 0.5, 0.5], ["As", "1a", 0, 0, 0]], "relaxed_in": "r²SCAN+rVV10", "starting_structure": "an ordered model of a disordered alloy, made by putting other elements into a structure from the Materials Project or the Crystallography Open Database and relaxing it with the learned potential PET-OMat"}, "ground_state": {"method": "r²SCAN+rVV10", "program": "our DFT code", "energy_above_hull_meV_per_atom": 25, "magnetic_order": "none"}, "notes_on_the_results": {"notes": ["VASP then relaxed the perfect cell and two of the defect's structures in HSE06, on the same lattice but without dispersion forces. The perfect cell's atoms moved by up to 0.01 Å, which gained 0.01 eV, and the defect's structures were given the same moves beforehand. The valence-band top is the perfect cell's highest level, moved by r²SCAN's step from its k-point to the true top. The gap of 1.44 eV is HSE06's by our DFT code on r²SCAN's structure, plus the 0.02 eV by which relaxing widened it at the cell's k-point. These values leave out spin–orbit coupling, which narrows the ground state's gap by 0.18 eV.", "With r²SCAN+rVV10, VASP also relaxed the states that are stable or nearly so in a larger supercell, of 96 atoms whose images lie 14.8 Å apart, and corrected them likewise. That changed their energies by +0.01 eV at 0. HSE06 wasn't run in that cell, and its energies at those charges are given the same changes.", "The defect is neutral at every Fermi level, with no level found in the gap. No positive state was found to be stable in the gap. No negative state was found to be stable in the gap.", "Counting from the valence-band top, the study from r²SCAN+rVV10's energies, in HSE06's gap of 1.42 eV on r²SCAN's structure, has no level in the gap.", "At a charge of 0, it has 4 Al at 2.50 Å, where Sb had 4 Al at 2.65 Å.", "The defect's own relaxation in HSE06 gained 0.09 eV at +2 and 0.00 eV at 0."]}, "run_times": {"this_property": ["Our DFT code, r²SCAN single point, 2 runs (8 atoms): 6 s (54 k-points) and 7 s (256 k-points) on 4 vCPUs (AMD EPYC).", "Our DFT code, r²SCAN single point with band energies, 3 runs (8 atoms): from 5 s (54 k-points, bands at 4 k-points) to 6 s (5×5×5 k-mesh, bands at 4 k-points) on 4 vCPUs (AMD EPYC), summing to 17 s.", "Our DFT code, HSE06 single point with band energies (8 atoms, 5×5×5 k-mesh, bands at 1 k-point): 32 s on 16 vCPUs (AMD EPYC).", "Our DFT code, r²SCAN DFPT Γ-point phonons, permittivity and Born charges with their ground state (8 atoms, 5×5×5 k-mesh, 5×5×5 k-mesh for the density and further k-points of its own for the field's response): 25 s on 16 vCPUs (AMD EPYC).", "pydefect, finite-size charge corrections, 16 runs: 2 s each on 4 vCPUs, summing to 32 s.", "Its runs, timed or not, include those on the perfect crystal, and the semilocal search for the defect's structures."]}}